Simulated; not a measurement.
{"series": "CHC(C)NH2*, on the clean faces of conductors", "what_changes": "the face", "about": "These values are gathered from the members' own records, and the series may have further members that aren't given here. A pair of members is compared in the methods that have both. The methods disagree on it if two put it in opposite orders, each by more than any stated margin, and it's otherwise too close to tell if one is within that margin. Signs are counted likewise. A percentage is null where the mean size is within the margin. Agreement between methods doesn't show that they're right.", "quantities": [{"quantity": "the energy of 3 CH4(g) + NH3(g) → CHC(C)NH2* + 6 H2(g), in eV", "methods_and_checks": ["Plane-wave PAW DFT. rev-vdW-DF2 made the structures and vibrations, from starts that learned potentials proposed, and r²SCAN+rVV10, optB88-vdW and RPBE are single points on those structures. optB88-vdW is close kin to rev-vdW-DF2, so their agreement shows little, and RPBE has no dispersion, so it binds large fragments too weakly. A star marks what is adsorbed. Each fragment is alone in its cell on a clean face, where a film that grows is crowded and rough. Energies are electronic, with no zero-point energy unless they say so. Against 9 binding energies of H, O and small molecules on Ru, Rh and Ir, derived from measurements, the mean absolute error was 0.33 eV (29% of the mean size) in rev-vdW-DF2, 0.49 (43%) in r²SCAN+rVV10, 0.33 (29%) in optB88-vdW and 0.29 (25%) in RPBE. In rev-vdW-DF2, all of them were too strong. RPBE's error is mostly that of NH₃ and two alkanes, which it binds too weakly or not at all. In rev-vdW-DF2, 7 differences between them of over 0.2 eV (0.61 on average) were 25% off, and 100% had the right sign. So rev-vdW-DF2 missed our pass mark (0.2 eV and 25%, with differences under 50% off and 85% right in sign). Trends between faces are barely tested. No measured case had a halogen, a precursor or a large ligand, or was on Mo or a compound."], "members": [{"member": "Co(0001)", "rev-vdW-DF2": 3.61, "r²SCAN+rVV10": 4.46, "optB88-vdW": 3.7, "RPBE": 5.14}, {"member": "CoSi₂(110)", "rev-vdW-DF2": 3.78, "r²SCAN+rVV10": 4.17, "optB88-vdW": 3.76, "RPBE": 5.07}], "agreement": {"margin": 0.05, "all methods but RPBE": {"on_each_member's_sign": {"agree": 2, "disagree": 0}, "on_each_pair's_order": {"agree": 0, "disagree": 1}}, "all methods": {"on_each_member's_sign": {"agree": 2, "disagree": 0}, "on_each_pair's_order": {"agree": 0, "disagree": 1}}, "r²SCAN+rVV10 against rev-vdW-DF2": {"on_each_member's_sign": {"agree": 2, "disagree": 0}, "on_each_pair's_order": {"agree": 0, "disagree": 1}, "mean_difference": 0.62, "mean_absolute_difference_as_percent_of_the_mean_size": 16.8, "mean_absolute_difference_in_changes_between_members_as_percent_of_their_mean_size": 270.6}, "optB88-vdW against rev-vdW-DF2": {"on_each_member's_sign": {"agree": 2, "disagree": 0}, "on_each_pair's_order": {"agree": 1, "disagree": 0}, "mean_difference": 0.035, "mean_absolute_difference_as_percent_of_the_mean_size": 1.5, "mean_absolute_difference_in_changes_between_members_as_percent_of_their_mean_size": 64.7}, "RPBE against rev-vdW-DF2": {"on_each_member's_sign": {"agree": 2, "disagree": 0}, "on_each_pair's_order": {"agree": 0, "disagree": 1}, "mean_difference": 1.41, "mean_absolute_difference_as_percent_of_the_mean_size": 38.2, "mean_absolute_difference_in_changes_between_members_as_percent_of_their_mean_size": 141.2}}}]}